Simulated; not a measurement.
{"formula": "Nb12Al3Sb", "space_group": "Pmmm", "property": "plasma frequency and Fermi velocity", "method": {"name": "r²SCAN", "program": "The DFT code and BoltzTraP2 26.3.1", "known_error": "In our tests on 28 metals, its plasma frequencies missed the measured ones by 13% in the median and were mostly too high, most of all in the magnets Fe and FeSn, at 1.7 and 2.6 times the measured."}, "notes": ["BoltzTraP2 interpolated the bands from 2197 irreducible k-points. The sums over the Fermi surface are at 300 K, without spin–orbit coupling. The plasma frequency is Drude's, unscreened. All electrons are taken to have one mean free path λ, which isn't calculated. Correlations that make electrons heavier are left out."], "structure": {"cell": {"a": 5.225, "b": 5.22, "c": 10.382}, "sites": [["Nb", "2i", 0.2602, 0, 0], ["Nb", "2j", 0.2407, 0, 0.5], ["Nb", "2r", 0, 0.5, 0.1213], ["Nb", "2r", 0, 0.5, 0.3696], ["Nb", "4v", 0.5, 0.2428, 0.2435], ["Al", "1f", 0.5, 0.5, 0], ["Al", "2q", 0, 0, 0.2511], ["Sb", "1h", 0.5, 0.5, 0.5]], "relaxed_in": "r²SCAN", "starting_structure": "a calculated one from the Alexandria database"}, "values": {"plasma_frequency_eV": 2.95, "rms_fermi_velocity_1e5_m_per_s": 2.13, "resistivity_times_mean_free_path_1e-16_ohm_m2": 13.3, "lowest_plasma_frequency_eV": 2.78, "highest_plasma_frequency_eV": 3.13, "resistivity_times_mean_free_path_along_best_axis_1e-16_ohm_m2": 11.7, "resistivity_times_mean_free_path_along_worst_axis_1e-16_ohm_m2": 14.5}, "ground_state": {"method": "r²SCAN", "program": "dft", "energy_above_hull_meV_per_atom": 32, "magnetic_order": "none"}, "notes_on_the_results": {"notes": ["The plasma frequency is 3.13 eV along c, 2.92 along a and 2.78 along b, with a root mean square of 2.95. On their own k-mesh, these sums have 1.30 states per eV and atom at the Fermi level.", "The resistivity times λ is 11.7 × 10⁻¹⁶ Ω m² along c, 14.0 along a and 14.5 along b, with a harmonic mean of 13.3."]}, "run_times": {"this_property": ["r²SCAN single point with band energies, 11 runs (16 atoms, 180 k-points): from 10 s (bands at 64 k-points) to 42 s (bands at 732 k-points) on 16 vCPUs, summing to 4.8 min.", "BoltzTraP2, band interpolation and Boltzmann transport, 5 runs (16 atoms, 15 bands): from 4 s (343 irreducible k-points) to 26 s (2,197 irreducible k-points) on 4 vCPUs (Intel Xeon), summing to 47 s.", "Together these used 80 vCPU-minutes."]}}